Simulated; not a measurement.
{"formula": "RbNaZrBr6", "space_group": "P-31c", "property": "effective masses", "method": {"name": "r²SCAN+rVV10 without spin–orbit coupling or phonons, as the bare bands' conductivity masses, averaged over each edge's carriers at 300 K", "program": "The DFT code and BoltzTraP2 26.3.1"}, "notes": ["A carrier's mass is the harmonic mean over directions.", "The distance to the next band is the least at one k-point, among the states within 0.1 eV of the edge.", "A density-of-states mass gives the effective density of states at 300 K, and can lie under the conductivity mass where a band isn't parabolic.", "Coordinates of k are in the reciprocal axes of the conventional cell.", "The remaining notes are on the crystal's structure and ground state.", "The gap of a halide in r²SCAN+rVV10 is typically 25 to 35% too narrow, by our tests."], "caution": "Some of these results are doubtful; see the notes after them.", "values": {"electron_mass_mₑ": 9.3, "electron_masses_by_direction_mₑ": {"in the ab plane": 9.1, "along c": 9.5}, "electron_density_of_states_mass_mₑ": 6.9, "effective_density_of_conduction_states_at_300_K_per_cm3": 4.5e+20, "conduction_bottom_at": "Γ", "distance_to_the_next_conduction_band_eV": 0.0, "hole_mass_mₑ": 14, "hole_masses_by_direction_mₑ": {"in the ab plane": 17, "along c": 9.6}, "hole_density_of_states_mass_mₑ": 21, "effective_density_of_valence_states_at_300_K_per_cm3": 2.4e+21, "valence_top_at": "near k = (0.2, 0.2, 0)", "distance_to_the_next_valence_band_eV": 0.0}, "structure": {"cell": {"a": 7.32, "c": 13.893}, "sites": [["Rb", "2b", 0, 0, 0], ["Na", "2c", "1/3", "2/3", 0.25], ["Zr", "2d", "2/3", "1/3", 0.25], ["Br", "12i", 0.0289, 0.3892, 0.6387]], "relaxed_in": "r²SCAN+rVV10", "starting_structure": "a calculated one from the Alexandria database"}, "ground_state": {"method": "r²SCAN+rVV10", "program": "dft", "energy_above_hull_meV_per_atom": 42, "magnetic_order": "none"}, "notes_on_the_results": {"notes": ["With spin–orbit coupling the valence top is at Γ, so the holes' masses may differ from these."], "on_the_method": {"known_error": "We have no test on bands as narrow as its electrons' and holes', whose masses depend strongly on the functional, and whose real carriers often hop as small polarons."}}, "run_times": {"this_property": ["r²SCAN+rVV10 single point with band energies, 5 runs (18 atoms, 32 k-points): from 15 s (bands at 17 k-points) to 85 s (bands at 320 k-points) on 16 vCPUs (Intel Xeon), summing to 3.1 min.", "r²SCAN+rVV10 single point with band energies (18 atoms, 32 k-points, bands at 1 k-point): 20 s on 4 vCPUs (Intel Xeon).", "BoltzTraP2, band interpolation and Boltzmann transport (18 atoms, 19 bands, 209 irreducible k-points): 4 s on 4 vCPUs (AMD EPYC).", "Together these used 51 vCPU-minutes."]}}